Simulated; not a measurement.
{"material": "Mo(110) on TiO₂(101) (anatase structure)", "family": "metal films on oxides and halides", "design": {"metal": "Mo(110)", "substrate": "anatase(101)"}, "interface": "Mo(110) on TiO₂(101) (anatase structure)", "metal_structure": "bcc", "model": "A clean film on a clean face, at 0 K. It is strained to a common cell with at least six of its atoms to a layer, and never to a smaller one or a multiple of that, even where the two lattices match, so it usually meets the face at many different sites. The work of adhesion is the work to part them, or twice the metal's surface energy if that is less. The contact angle follows from it by the Young–Dupré equation.", "method": "r²SCAN+rVV10 with PAW at 450 eV, in the DFT code. The learned potential PET-MAD searched for the face's reconstruction and the film's placing, and DFT relaxed the lowest that it found, with the ceramic's lower half held and the film's outer layers rigid. There is no dipole correction. Each material's crystal and surface energy, and an insulator's band edges, were calculated once beforehand, and aren't among this design's timed runs.", "check_against_measurements": {"summary": "The work of adhesion was compared with published wetting, mostly read at second hand (Harding 1970, Ogino 1973, Li 1992, Gladkikh 2015, and others). Nearly all is of liquid drops, whose works were divided by 0.78, the median ratio of the liquids' measured tensions to the calculated surface energies. On 46 pairs, changes were 0.73 J/m² off, against 0.84 for predicting none, but changes of substrate alone were no better than predicting none, and Fe, Co and Ni on silica came out about 1 J/m² too low. So the least change is supported only for a change of metal. A single contact angle, fitted to all pairs, does better, at 0.60. Pairs that reacted in the laboratory were left out, though some are allowed here, such as Ti on MgO. The angle was not scored, and the height and the barrier are unchecked. Three pairs that were found later, on Y₂O₃ and BaTiO₃, were missed by 0.4 to 0.6 J/m², and leave those figures nearly as they are. Only 16 of the listed crystals were compared, so the rest are unchecked, as are films of Sb, Bi and compounds.", "properties": {"work of adhesion": {"bar": "missed, with an error in a change of 0.73 J/m² where at most 0.45 was allowed, and 73% of signs right where 80% were needed", "least_change_taken_as_resolved": "0.8 J/m²"}}, "failed": {"a work of adhesion's change between two substrates": "an error in a change of 0.68 J/m², against a bar of 0.45 and 0.60 for predicting no change"}}, "warnings": ["A barrier below about 1 eV may be no barrier at all, since r²SCAN's Fermi level stops near its own conduction edge, which lies up to 0.8 eV below HSE06's.", "There is no Hubbard U, and no spin unless the metal is a magnet, so electrons that pass to the oxide's cations are poorly described."], "work_of_adhesion_J_per_m2": 1.83, "work_to_part_J_per_m2": 1.83, "work_to_part_before_sides_relax_J_per_m2": 3.05, "work_to_part_by_PET_MAD_J_per_m2": 1.34, "contact_angle_degrees": 117, "metal_surface_energy_J_per_m2": 3.37, "ceramic_surface_energy_mean_of_both_faces_J_per_m2": 0.91, "first_layer_above_highest_ceramic_atom_angstrom": 1.7, "first_layer_to_nearest_ceramic_atom": {"Mo–O": {"least_angstrom": 1.97, "mean_angstrom": 2.24}, "Mo–Ti": {"least_angstrom": 2.65, "mean_angstrom": 3.0}}, "in_the_top_angstrom_of_a_cell_of_the_bare_face": "2 O and 1 Ti", "area_angstrom2": 58.0, "film_principal_strains": [0.0402, -0.0018], "angle_as_laid_between_film_shortest_in_plane_bond_and_face_shortest_repeat_degrees": 0.0, "k_mesh": [5, 3, 1], "electron_barrier_with_HSE06_edges_eV": 0.1, "ceramic_HSE06_gap_on_its_mesh_eV": 3.67, "barrier_range_over_the_middle_atoms_eV": 0.4, "barrier_definition": "The bulk's HSE06 conduction edge, lined up on the electrostatic potential at the slab's middle atoms, less the slab's r²SCAN+rVV10 Fermi level. The range is the span of those atoms' line-ups. That span is between single sites of a thin, relaxed slab, and isn't the mean's error. In 173 test designs the innermost atoms alone moved the mean by at most about 0.25 eV.", "bulk_HSE06_and_r2SCAN_edges_seconds_on_16_CPUs": 140, "structure_relaxed_by_PET_MAD": {"cell_angstrom": [[-4.156, 3.543, 0.0], [-8.071, -7.086, 0.0], [0.0, 0.0, 28.709]], "elements": ["O", "O", "O", "Ti", "Ti", "Ti", "O", "O", "O", "O", "O", "O", "Ti", "Ti", "Ti", "O", "O", "O", "O", "O", "O", "Ti", "Ti", "Ti", "O", "O", "O", "O", "O", "O", "Ti", "Ti", "Ti", "O", "O", "O", "O", "O", "O", "Ti", "Ti", "Ti", "O", "O", "O", "O", "O", "O", "Ti", "Ti", "Ti", "O", "O", "O", "Mo", "Mo", "Mo", "Mo", "Mo", "Mo", "Mo", "Mo", "Mo", "Mo", "Mo", "Mo", "Mo", "Mo", "Mo", "Mo", "Mo", "Mo", "Mo", "Mo", "Mo", "Mo", "Mo", "Mo", "Mo", "Mo", "Mo", "Mo", "Mo", "Mo", "Mo", "Mo"], "positions_angstrom": [[-6.762, -1.533, 5.5], [-8.068, -5.076, 5.5], [-5.457, 2.01, 5.5], [-8.272, -0.976, 6.312], [-9.578, -4.518, 6.312], [-2.812, -0.976, 6.312], [-9.415, -2.567, 6.119], [-2.648, 0.976, 6.119], [-3.954, -2.567, 6.119], [-5.957, -3.84, 6.902], [-11.418, -3.84, 6.902], [-4.652, -0.298, 6.902], [-6.956, -5.484, 6.95], [-4.346, 1.602, 6.95], [-5.651, -1.941, 6.95], [-7.429, -1.286, 7.853], [-8.734, -4.829, 7.853], [-1.968, -1.286, 7.853], [-6.627, -5.606, 8.957], [-4.016, 1.48, 8.957], [-5.321, -2.063, 8.957], [-7.006, -1.443, 9.723], [-8.311, -4.986, 9.723], [-5.701, 2.1, 9.723], [-8.007, -3.086, 9.87], [-1.241, 0.457, 9.87], [-6.702, 0.457, 9.87], [-8.745, -0.795, 10.482], [-10.057, -4.336, 10.462], [-3.305, -0.803, 10.419], [-9.764, -2.432, 10.524], [-2.997, 1.098, 10.508], [-4.325, -2.419, 10.539], [-7.3, -5.328, 11.305], [-4.721, 1.716, 11.306], [-6.005, -1.842, 11.345], [-9.426, -2.541, 12.574], [-2.679, 0.911, 12.463], [-3.933, -2.483, 12.598], [-6.944, -5.49, 13.169], [-4.36, 1.603, 13.163], [-5.636, -2.005, 13.261], [-6.844, -3.519, 13.253], [-12.192, -3.516, 13.205], [-5.454, -0.067, 13.364], [-7.133, -1.421, 14.759], [-8.606, -4.923, 14.395], [-1.786, -1.305, 14.324], [-8.428, -2.99, 14.272], [-1.67, 0.623, 14.102], [-7.079, 0.639, 14.244], [-10.146, -2.189, 14.941], [-3.328, 1.45, 14.749], [-4.807, -2.854, 14.902], [-7.354, -2.594, 16.718], [-5.464, -4.349, 16.505], [-4.387, -1.819, 16.673], [-3.364, 0.788, 16.628], [-6.467, -0.092, 16.791], [-1.493, -0.918, 16.544], [-8.507, -5.201, 16.571], [-10.445, -3.467, 16.625], [-8.988, -3.074, 18.739], [-6.918, -4.855, 18.727], [-5.883, -2.246, 18.832], [-4.915, 0.44, 18.785], [-3.859, -3.99, 18.797], [-2.836, -1.339, 18.79], [-1.874, 1.324, 18.723], [0.187, -0.431, 18.685], [-7.442, -2.658, 20.986], [-5.364, -4.43, 20.986], [-4.385, -1.773, 20.986], [-3.406, 0.884, 20.986], [-6.463, -0.001, 20.986], [-1.328, -0.887, 20.986], [-8.421, -5.316, 20.986], [-10.499, -3.544, 20.986], [-8.97, -3.101, 23.209], [-6.892, -4.873, 23.209], [-5.914, -2.216, 23.209], [-4.935, 0.442, 23.209], [-3.836, -3.987, 23.209], [-2.857, -1.33, 23.209], [-1.878, 1.327, 23.209], [0.2, -0.444, 23.209]]}, "structure_relaxed_by_DFT": {"cell_angstrom": [[-4.156, 3.543, 0.0], [-8.071, -7.086, 0.0], [0.0, 0.0, 28.709]], "elements": ["O", "O", "O", "Ti", "Ti", "Ti", "O", "O", "O", "O", "O", "O", "Ti", "Ti", "Ti", "O", "O", "O", "O", "O", "O", "Ti", "Ti", "Ti", "O", "O", "O", "O", "O", "O", "Ti", "Ti", "Ti", "O", "O", "O", "O", "O", "O", "Ti", "Ti", "Ti", "O", "O", "O", "O", "O", "O", "Ti", "Ti", "Ti", "O", "O", "O", "Mo", "Mo", "Mo", "Mo", "Mo", "Mo", "Mo", "Mo", "Mo", "Mo", "Mo", "Mo", "Mo", "Mo", "Mo", "Mo", "Mo", "Mo", "Mo", "Mo", "Mo", "Mo", "Mo", "Mo", "Mo", "Mo", "Mo", "Mo", "Mo", "Mo", "Mo", "Mo"], "positions_angstrom": [[-6.762, -1.533, 5.5], [-8.068, -5.076, 5.5], [-5.457, 2.01, 5.5], [-8.272, -0.976, 6.312], [-9.578, -4.518, 6.312], [-2.812, -0.976, 6.312], [-9.415, -2.567, 6.119], [-2.648, 0.976, 6.119], [-3.954, -2.567, 6.119], [-5.957, -3.84, 6.902], [-11.418, -3.84, 6.902], [-4.652, -0.298, 6.902], [-6.956, -5.484, 6.95], [-4.346, 1.602, 6.95], [-5.651, -1.941, 6.95], [-7.429, -1.286, 7.853], [-8.734, -4.829, 7.853], [-1.968, -1.286, 7.853], [-6.627, -5.606, 8.957], [-4.016, 1.48, 8.957], [-5.321, -2.063, 8.957], [-7.006, -1.443, 9.723], [-8.311, -4.986, 9.723], [-5.701, 2.1, 9.723], [-8.007, -3.086, 9.87], [-1.241, 0.457, 9.87], [-6.702, 0.457, 9.87], [-8.747, -0.794, 10.475], [-10.059, -4.337, 10.474], [-3.308, -0.801, 10.422], [-9.75, -2.435, 10.546], [-2.988, 1.1, 10.511], [-4.31, -2.423, 10.544], [-7.314, -5.342, 11.308], [-4.717, 1.737, 11.308], [-6.01, -1.836, 11.348], [-9.409, -2.517, 12.56], [-2.667, 0.897, 12.457], [-3.925, -2.506, 12.572], [-6.926, -5.466, 13.148], [-4.341, 1.608, 13.159], [-5.636, -2.002, 13.237], [-6.805, -3.542, 13.29], [-12.15, -3.534, 13.264], [-5.399, -0.072, 13.372], [-7.169, -1.384, 14.646], [-8.638, -4.918, 14.362], [-1.786, -1.318, 14.293], [-8.427, -2.977, 14.302], [-1.645, 0.605, 14.046], [-7.052, 0.614, 14.174], [-10.172, -2.199, 14.921], [-3.315, 1.4, 14.739], [-4.788, -2.82, 14.886], [-7.356, -2.596, 16.692], [-5.452, -4.341, 16.473], [-4.41, -1.777, 16.651], [-3.381, 0.82, 16.619], [-6.484, -0.055, 16.761], [-1.444, -0.879, 16.569], [-8.516, -5.208, 16.559], [-10.467, -3.472, 16.614], [-9.007, -3.059, 18.723], [-6.926, -4.85, 18.733], [-5.877, -2.231, 18.795], [-4.924, 0.436, 18.777], [-3.86, -3.981, 18.777], [-2.842, -1.324, 18.774], [-1.892, 1.331, 18.748], [0.17, -0.438, 18.704], [-7.446, -2.652, 20.944], [-5.369, -4.424, 20.944], [-4.39, -1.767, 20.944], [-3.411, 0.89, 20.944], [-6.468, 0.005, 20.944], [-1.333, -0.881, 20.944], [-8.426, -5.31, 20.944], [-10.503, -3.538, 20.944], [-8.975, -3.095, 23.167], [-6.897, -4.867, 23.167], [-5.918, -2.21, 23.167], [-4.939, 0.448, 23.167], [-3.84, -3.981, 23.167], [-2.862, -1.324, 23.167], [-1.882, 1.333, 23.167], [0.195, -0.438, 23.167]]}, "run_times": ["search of a film's placings with PET-MAD (86 atoms): 52 s on 16 vCPUs (Intel Xeon).", "r²SCAN+rVV10 relaxation of a slab, 5 runs (32 to 86 atoms): 58 to 332 s each on 16 vCPUs (AMD EPYC, Intel Xeon).", "r²SCAN+rVV10 levels of a slab (86 atoms): 56 s on 16 vCPUs (Intel Xeon)."]}